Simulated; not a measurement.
{"material": "amorphous Pr₀.₆Al₀.₄O₁.₅ on Si", "family": "amorphous insulators on silicon, germanium and other cubic channels", "design": {"channel": "Si", "host": "Pr", "guest": "Al", "share": 0.4, "nitrogen": 0}, "what": "one periodic stack of amorphous Pr₀.₆Al₀.₄O₁.₅ and Si(001), with two interfaces", "formula": "Al18Pr28O85Si88", "method": "A stack is periodic, with two abrupt interfaces on Si(001), and has no native oxide, interlayer, hydrogen or fixed charge. The insulator has just enough extra anions to take the electrons of the faces' cut bonds. The insulator was melted and quenched between the faces by the learned potential PET-MAD, with every mass set to 25 u, under restraints that keep the channel whole, its back bonds free of anions, the anions apart and the film unpolarised. Then r²SCAN relaxed it for up to about eight steps at one k-point, with the channel's inner planes held, and lined up the two sides by the potentials at their atoms. The insulator's edges are medians over 6 cells of the glass alone, which PET-MAD quenched and r²SCAN relaxed. They are from PBE0 with 1/ε∞ of exact exchange, in one snapshot of PET-MAD's zero-point and 300 K vibrations. The channel's edges are HSE06's at r²SCAN's lattice, with the valence edge raised as spin–orbit coupling raises r²SCAN's. The code is our DFT code, but for the channel's lattice and spin–orbit shift and the glass's ε∞, which are VASP's.", "check_against_measurements": {"summary": "This method failed its check, against internal photoemission from one group on 12 channels and photoemission from seven groups on silicon. Between channels, a change in the insulator's conduction edge over the channel's valence edge was 0.68 eV off (root mean square), where 0.5 was allowed and predicting no change gives 0.70. A change of insulator was 0.69 eV off for electrons, against 0.64, and 0.87 for holes, against 0.92. Without silica, both were about twice as far off as predicting no change. Against internal photoemission, the conduction edges of insulators other than silica lay 0.5 eV too low on silicon, on average, and 0.5 eV too high on germanium. Barriers for holes were 0.7 eV too high on average, and Al₂O₃'s and HfO₂'s on silicon 0.9 to 2.3 eV too high. Nine of the alloy channels weren't compared, SiGe among them. The channel's gap, which the barrier for electrons subtracts, is unchecked, as are the density, the permittivity and the bonds.", "properties": {}}, "known_limit": "Where our DFT code holds a lanthanide's 4f shell in the core, it uses pslibrary's PAW files with an added f projector. That projector was set by agreement with VASP, so a repeat in VASP isn't wholly independent.", "caveats": ["The potential feels no long-range field, and it sets where the ions near the interface end up, and so the interface's dipole. Melting eight pairs again in r²SCAN moved their mean barriers by up to 0.7 eV, and the standard errors leave that out.", "A stack has a gap if r²SCAN gives it over 0.3 eV at its one k-point. The others are averaged in, and the mean is unsound if they are the majority.", "The learned potential treated Pr as La. DFT has Pr with its 4f shell in the core, so the edges leave out any 4f levels.", "By our own rule, a cell is partly crystallised if its cations' strongest Bragg peak is over half a perfect crystal's. Glassy ones have 0.15 to 0.4 of it, and some lie between.", "The hybrid's gaps of these glasses can miss those of real films by about 2 eV either way. Silica's is 9.9 eV against a measured 8.9 (Afanas'ev and Stesmans, 2000)."], "this_stack": {"electron_barrier_ev": 1.771, "hole_barrier_ev": 2.862, "r2scan_gap_at_one_k_point_ev": 1.057}, "mean_of_all_stacks": {"electron_barrier_ev": 1.783, "hole_barrier_ev": 2.85, "percent_with_a_gap": 100.0}, "partly_crystallised": false, "strongest_bragg_peak_of_the_cations": 0.22, "mean_atom_of_the_channel_faces": {"bonds_to_insulator_anions": 2.0, "bonds_to_insulator_cations": 0.0, "bonds_along_the_face": 0.0, "share_with_under_four_bonds": 0.0}, "largest_force_left_ev_angstrom": 0.058, "quench_ps": 13.8, "structure_from_learned_potential": {"lattice_angstrom": [[10.88, 0.0, 0.0], [0.0, 10.88, 0.0], [0.0, 0.0, 31.923]], "sites_fractional": [["Si", 0.9862, 0.9722, 0.425], ["Si", 0.2797, 0.2826, 0.4328], ["Si", 0.0268, 0.5193, 0.4226], ["Si", 0.2447, 0.7186, 0.4182], ["Si", 0.5213, 0.025, 0.4266], ["Si", 0.7257, 0.2332, 0.428], ["Si", 0.4962, 0.4773, 0.4237], ["Si", 0.7664, 0.7751, 0.4306], ["Si", 0.1349, 0.3734, 0.3839], ["Si", 0.3749, 0.1323, 0.387], ["Si", 0.1292, 0.8699, 0.3819], ["Si", 0.3866, 0.613, 0.3793], ["Si", 0.6285, 0.3674, 0.3812], ["Si", 0.8768, 0.1247, 0.3863], ["Si", 0.6279, 0.8794, 0.3855], ["Si", 0.8716, 0.6273, 0.386], ["Si", 0.0018, 0.2503, 0.3425], ["Si", 0.2526, 0.0043, 0.3424], ["Si", 0.9974, 0.7483, 0.3408], ["Si", 0.251, 0.4974, 0.3389], ["Si", 0.4971, 0.2478, 0.3403], ["Si", 0.7518, 0.0017, 0.3415], ["Si", 0.505, 0.7535, 0.3413], ["Si", 0.7517, 0.5012, 0.3416], ["Si", 0.125, 0.125, 0.2982], ["Si", 0.375, 0.375, 0.2982], ["Si", 0.125, 0.625, 0.2982], ["Si", 0.375, 0.875, 0.2982], ["Si", 0.625, 0.125, 0.2982], ["Si", 0.875, 0.375, 0.2982], ["Si", 0.625, 0.625, 0.2982], ["Si", 0.875, 0.875, 0.2982], ["Si", 0.0, 0.0, 0.2556], ["Si", 0.25, 0.25, 0.2556], ["Si", 0.0, 0.5, 0.2556], ["Si", 0.25, 0.75, 0.2556], ["Si", 0.5, 0.0, 0.2556], ["Si", 0.75, 0.25, 0.2556], ["Si", 0.5, 0.5, 0.2556], ["Si", 0.75, 0.75, 0.2556], ["Si", 0.125, 0.375, 0.213], ["Si", 0.375, 0.125, 0.213], ["Si", 0.125, 0.875, 0.213], ["Si", 0.375, 0.625, 0.213], ["Si", 0.625, 0.375, 0.213], ["Si", 0.875, 0.125, 0.213], ["Si", 0.625, 0.875, 0.213], ["Si", 0.875, 0.625, 0.213], ["Si", 0.0, 0.25, 0.1704], ["Si", 0.25, 0.0, 0.1704], ["Si", 0.0, 0.75, 0.1704], ["Si", 0.25, 0.5, 0.1704], ["Si", 0.5, 0.25, 0.1704], ["Si", 0.75, 0.0, 0.1704], ["Si", 0.5, 0.75, 0.1704], ["Si", 0.75, 0.5, 0.1704], ["Si", 0.125, 0.125, 0.1278], ["Si", 0.375, 0.375, 0.1278], ["Si", 0.125, 0.625, 0.1278], ["Si", 0.375, 0.875, 0.1278], ["Si", 0.625, 0.125, 0.1278], ["Si", 0.875, 0.375, 0.1278], ["Si", 0.625, 0.625, 0.1278], ["Si", 0.875, 0.875, 0.1278], ["Si", 0.9956, 0.0045, 0.0858], ["Si", 0.2575, 0.2461, 0.0851], ["Si", 0.002, 0.4988, 0.0844], ["Si", 0.247, 0.7521, 0.0844], ["Si", 0.4953, 0.0055, 0.0842], ["Si", 0.7486, 0.2509, 0.0843], ["Si", 0.495, 0.5035, 0.0853], ["Si", 0.752, 0.7464, 0.0866], ["Si", 0.1365, 0.3744, 0.0444], ["Si", 0.3792, 0.1307, 0.0365], ["Si", 0.1218, 0.8831, 0.0436], ["Si", 0.3672, 0.6243, 0.0408], ["Si", 0.6222, 0.3796, 0.0437], ["Si", 0.8737, 0.1283, 0.041], ["Si", 0.6234, 0.8737, 0.0471], ["Si", 0.8753, 0.6228, 0.042], ["Si", 0.0233, 0.2426, 0.0032], ["Si", 0.2218, 0.0242, 0.9983], ["Si", 0.9818, 0.7709, 0.0028], ["Si", 0.2707, 0.4718, 0.9966], ["Si", 0.4959, 0.2826, 0.9946], ["Si", 0.7659, 0.9713, 0.0046], ["Si", 0.5135, 0.7391, 0.0038], ["Si", 0.7218, 0.5226, 0.0014], ["O", 0.5362, 0.9283, 0.8106], ["Pr", 0.4498, 0.6625, 0.6856], ["Pr", 0.1152, 0.7841, 0.5014], ["O", 0.2523, 0.9558, 0.5252], ["Al", 0.3502, 0.9723, 0.637], ["Al", 0.6437, 0.2836, 0.8995], ["O", 0.2841, 0.9727, 0.6871], ["O", 0.8483, 0.1064, 0.5358], ["O", 0.9909, 0.205, 0.6272], ["Al", 0.8951, 0.3395, 0.849], ["Pr", 0.1049, 0.1855, 0.7843], ["O", 0.0901, 0.1571, 0.5515], ["O", 0.7032, 0.9871, 0.9585], ["O", 0.8823, 0.8705, 0.4423], ["O", 0.8439, 0.0536, 0.6675], ["O", 0.2253, 0.836, 0.8665], ["O", 0.598, 0.4262, 0.8781], ["O", 0.7216, 0.7386, 0.4774], ["O", 0.4697, 0.7855, 0.9579], ["Pr", 0.3789, 0.7265, 0.8248], ["Al", 0.8272, 0.2132, 0.6488], ["O", 0.3403, 0.0678, 0.8773], ["Pr", 0.2092, 0.851, 0.7421], ["Al", 0.4127, 0.9725, 0.519], ["O", 0.8044, 0.2649, 0.8877], ["O", 0.3063, 0.7579, 0.4624], ["O", 0.4318, 0.1116, 0.6464], ["O", 0.1967, 0.1865, 0.7043], ["Pr", 0.249, 0.7389, 0.9335], ["O", 0.0298, 0.8224, 0.6925], ["Pr", 0.1095, 0.3771, 0.6766], ["O", 0.0236, 0.8957, 0.5593], ["O", 0.2387, 0.6857, 0.6906], ["O", 0.0463, 0.7589, 0.7853], ["Al", 0.5238, 0.9406, 0.7554], ["O", 0.5621, 0.537, 0.4641], ["Pr", 0.0712, 0.5187, 0.5684], ["O", 0.0421, 0.7172, 0.9605], ["O", 0.7805, 0.2426, 0.5974], ["O", 0.9765, 0.3145, 0.9623], ["Al", 0.536, 0.7859, 0.5868], ["O", 0.6584, 0.4545, 0.5522], ["O", 0.6744, 0.9701, 0.7357], ["Pr", 0.851, 0.8199, 0.746], ["Al", 0.5738, 0.4811, 0.5992], ["O", 0.2046, 0.3769, 0.6071], ["O", 0.6668, 0.3944, 0.7383], ["Al", 0.6524, 0.8435, 0.8365], ["O", 0.5675, 0.2425, 0.9518], ["O", 0.3871, 0.3864, 0.4427], ["O", 0.0444, 0.0169, 0.4685], ["O", 0.1273, 0.6294, 0.4353], ["O", 0.2734, 0.9571, 0.9571], ["O", 0.6012, 0.5032, 0.6534], ["O", 0.5921, 0.687, 0.8345], ["Pr", 0.2369, 0.4466, 0.8763], ["Pr", 0.9836, 0.1419, 0.9105], ["O", 0.2688, 0.551, 0.8102], ["Pr", 0.675, 0.4992, 0.8069], ["O", 0.7488, 0.4801, 0.9539], ["O", 0.165, 0.3934, 0.7523], ["O", 0.0432, 0.5885, 0.6332], ["O", 0.0893, 0.6115, 0.8788], ["Al", 0.5074, 0.3833, 0.7323], ["Al", 0.3094, 0.421, 0.7789], ["O", 0.8584, 0.4955, 0.8451], ["O", 0.5744, 0.1571, 0.8751], ["O", 0.1148, 0.1285, 0.9835], ["Al", 0.2237, 0.9913, 0.8511], ["Pr", 0.7874, 0.5289, 0.4988], ["O", 0.5017, 0.328, 0.6022], ["O", 0.4576, 0.8531, 0.6306], ["O", 0.9455, 0.3522, 0.5439], ["Al", 0.3535, 0.1339, 0.7012], ["O", 0.8985, 0.2809, 0.7975], ["Pr", 0.4918, 0.0232, 0.9252], ["O", 0.8016, 0.8492, 0.8173], ["Al", 0.5263, 0.2494, 0.6504], ["Al", 0.7709, 0.8737, 0.9217], ["O", 0.2071, 0.5159, 0.9534], ["Pr", 0.9485, 0.5293, 0.9251], ["Pr", 0.7874, 0.1759, 0.7396], ["O", 0.0749, 0.0503, 0.8528], ["O", 0.9303, 0.6711, 0.5274], ["Pr", 0.0573, 0.0369, 0.6702], ["O", 0.4634, 0.9677, 0.4677], ["O", 0.4366, 0.2883, 0.6952], ["O", 0.7669, 0.2982, 0.4717], ["O", 0.7088, 0.747, 0.6894], ["O", 0.4664, 0.3506, 0.7845], ["O", 0.9777, 0.4564, 0.465], ["O", 0.042, 0.3346, 0.8728], ["Pr", 0.6724, 0.9381, 0.6595], ["O", 0.4722, 0.8321, 0.5394], ["O", 0.2228, 0.6285, 0.5334], ["Pr", 0.825, 0.8783, 0.5351], ["O", 0.6674, 0.2018, 0.6695], ["O", 0.8984, 0.952, 0.9035], ["O", 0.2204, 0.2517, 0.4776], ["O", 0.6266, 0.1265, 0.4429], ["O", 0.6174, 0.6323, 0.9917], ["O", 0.8849, 0.3153, 0.6902], ["Pr", 0.0013, 0.2303, 0.4844], ["Pr", 0.4407, 0.1559, 0.8188], ["O", 0.447, 0.0798, 0.7431], ["O", 0.9738, 0.0573, 0.7432], ["Pr", 0.9859, 0.8122, 0.8568], ["O", 0.2263, 0.0234, 0.6065], ["O", 0.2677, 0.3005, 0.8209], ["O", 0.3813, 0.6278, 0.8887], ["O", 0.8712, 0.869, 0.9899], ["O", 0.469, 0.1078, 0.5437], ["O", 0.6323, 0.8754, 0.8905], ["O", 0.4349, 0.8071, 0.7433], ["O", 0.3842, 0.3792, 0.9817], ["Pr", 0.3012, 0.2307, 0.5728], ["Al", 0.1388, 0.005, 0.5598], ["O", 0.009, 0.5618, 0.7121], ["Pr", 0.4206, 0.6385, 0.5116], ["Pr", 0.024, 0.5453, 0.7844], ["Pr", 0.6006, 0.6198, 0.9105], ["O", 0.501, 0.6262, 0.5866], ["O", 0.8073, 0.7151, 0.9128], ["Pr", 0.6588, 0.2298, 0.5401], ["Pr", 0.7846, 0.5266, 0.6933], ["Al", 0.9352, 0.2106, 0.5736], ["O", 0.4109, 0.5141, 0.7349], ["Al", 0.08, 0.6722, 0.6781], ["O", 0.687, 0.8433, 0.59], ["O", 0.2543, 0.0041, 0.7967], ["O", 0.8118, 0.6042, 0.7628]]}, "structure_after_r2scan": {"lattice_angstrom": [[10.88, 0.0, 0.0], [0.0, 10.88, 0.0], [0.0, 0.0, 31.923]], "sites_fractional": [["Si", 0.9843, 0.9709, 0.4265], ["Si", 0.2724, 0.2825, 0.4288], ["Si", 0.0235, 0.5182, 0.4222], ["Si", 0.2408, 0.7168, 0.4196], ["Si", 0.5179, 0.0255, 0.4269], ["Si", 0.7241, 0.233, 0.429], ["Si", 0.4914, 0.4764, 0.4248], ["Si", 0.7656, 0.7712, 0.4306], ["Si", 0.1324, 0.3778, 0.3817], ["Si", 0.3732, 0.1313, 0.3862], ["Si", 0.1281, 0.8701, 0.3831], ["Si", 0.3845, 0.6147, 0.3802], ["Si", 0.6275, 0.3688, 0.3823], ["Si", 0.8767, 0.1248, 0.3874], ["Si", 0.6253, 0.8778, 0.3866], ["Si", 0.8708, 0.6272, 0.3855], ["Si", 0.0004, 0.2498, 0.3422], ["Si", 0.2514, 0.0027, 0.3422], ["Si", 0.9979, 0.7489, 0.3408], ["Si", 0.2523, 0.4997, 0.3383], ["Si", 0.4975, 0.2481, 0.3404], ["Si", 0.7508, 0.0006, 0.3422], ["Si", 0.5039, 0.7532, 0.3414], ["Si", 0.7506, 0.5003, 0.3415], ["Si", 0.125, 0.125, 0.2982], ["Si", 0.375, 0.375, 0.2982], ["Si", 0.125, 0.625, 0.2982], ["Si", 0.375, 0.875, 0.2982], ["Si", 0.625, 0.125, 0.2982], ["Si", 0.875, 0.375, 0.2982], ["Si", 0.625, 0.625, 0.2982], ["Si", 0.875, 0.875, 0.2982], ["Si", 0.0, 0.0, 0.2556], ["Si", 0.25, 0.25, 0.2556], ["Si", 0.0, 0.5, 0.2556], ["Si", 0.25, 0.75, 0.2556], ["Si", 0.5, 0.0, 0.2556], ["Si", 0.75, 0.25, 0.2556], ["Si", 0.5, 0.5, 0.2556], ["Si", 0.75, 0.75, 0.2556], ["Si", 0.125, 0.375, 0.213], ["Si", 0.375, 0.125, 0.213], ["Si", 0.125, 0.875, 0.213], ["Si", 0.375, 0.625, 0.213], ["Si", 0.625, 0.375, 0.213], ["Si", 0.875, 0.125, 0.213], ["Si", 0.625, 0.875, 0.213], ["Si", 0.875, 0.625, 0.213], ["Si", 0.0, 0.25, 0.1704], ["Si", 0.25, 0.0, 0.1704], ["Si", 0.0, 0.75, 0.1704], ["Si", 0.25, 0.5, 0.1704], ["Si", 0.5, 0.25, 0.1704], ["Si", 0.75, 0.0, 0.1704], ["Si", 0.5, 0.75, 0.1704], ["Si", 0.75, 0.5, 0.1704], ["Si", 0.125, 0.125, 0.1278], ["Si", 0.375, 0.375, 0.1278], ["Si", 0.125, 0.625, 0.1278], ["Si", 0.375, 0.875, 0.1278], ["Si", 0.625, 0.125, 0.1278], ["Si", 0.875, 0.375, 0.1278], ["Si", 0.625, 0.625, 0.1278], ["Si", 0.875, 0.875, 0.1278], ["Si", 0.9963, 0.0033, 0.0855], ["Si", 0.2575, 0.2467, 0.0851], ["Si", 0.0022, 0.4984, 0.0845], ["Si", 0.2469, 0.7518, 0.0841], ["Si", 0.4955, 0.0048, 0.0843], ["Si", 0.7491, 0.2501, 0.084], ["Si", 0.4959, 0.502, 0.085], ["Si", 0.7522, 0.7459, 0.0865], ["Si", 0.1361, 0.3745, 0.0442], ["Si", 0.3783, 0.1296, 0.0366], ["Si", 0.1216, 0.8816, 0.0426], ["Si", 0.3667, 0.623, 0.0407], ["Si", 0.6226, 0.3778, 0.0427], ["Si", 0.8744, 0.1271, 0.0403], ["Si", 0.6225, 0.8725, 0.047], ["Si", 0.8754, 0.6217, 0.0417], ["Si", 0.0247, 0.2419, 0.0026], ["Si", 0.2222, 0.0238, 0.9977], ["Si", 0.9812, 0.7687, 0.0017], ["Si", 0.2696, 0.4715, 0.9958], ["Si", 0.493, 0.2806, 0.9943], ["Si", 0.7656, 0.9689, 0.0044], ["Si", 0.5128, 0.7379, 0.0035], ["Si", 0.7214, 0.5229, 0.0007], ["O", 0.5315, 0.9232, 0.8114], ["Pr", 0.4413, 0.6571, 0.6857], ["Pr", 0.1156, 0.7766, 0.5044], ["O", 0.2506, 0.951, 0.5267], ["Al", 0.3479, 0.9701, 0.6392], ["Al", 0.6421, 0.2824, 0.8987], ["O", 0.2828, 0.9748, 0.6892], ["O", 0.8469, 0.1056, 0.5373], ["O", 0.9911, 0.2021, 0.6286], ["Al", 0.8924, 0.3366, 0.849], ["Pr", 0.1009, 0.185, 0.786], ["O", 0.0918, 0.1578, 0.5531], ["O", 0.6995, 0.9848, 0.9587], ["O", 0.8778, 0.8702, 0.4422], ["O", 0.8452, 0.0527, 0.6698], ["O", 0.2211, 0.8359, 0.8675], ["O", 0.6002, 0.4268, 0.8781], ["O", 0.7246, 0.7314, 0.4777], ["O", 0.4665, 0.7835, 0.9577], ["Pr", 0.3776, 0.7285, 0.8267], ["Al", 0.8267, 0.2103, 0.6498], ["O", 0.3391, 0.0651, 0.8767], ["Pr", 0.2075, 0.8459, 0.7424], ["Al", 0.4095, 0.977, 0.52], ["O", 0.8037, 0.2619, 0.8883], ["O", 0.3038, 0.754, 0.4637], ["O", 0.4197, 0.1178, 0.6457], ["O", 0.1943, 0.1887, 0.7068], ["Pr", 0.25, 0.7409, 0.9337], ["O", 0.0311, 0.8242, 0.694], ["Pr", 0.0988, 0.3789, 0.6801], ["O", 0.0222, 0.8939, 0.5602], ["O", 0.2333, 0.6823, 0.6874], ["O", 0.0489, 0.7601, 0.7867], ["Al", 0.5219, 0.937, 0.7561], ["O", 0.5531, 0.5327, 0.4667], ["Pr", 0.0697, 0.5166, 0.5723], ["O", 0.0414, 0.7144, 0.9593], ["O", 0.7811, 0.2427, 0.5987], ["O", 0.9774, 0.3157, 0.9621], ["Al", 0.5371, 0.7906, 0.588], ["O", 0.6582, 0.4532, 0.5539], ["O", 0.6736, 0.9658, 0.7371], ["Pr", 0.8556, 0.8206, 0.7477], ["Al", 0.5735, 0.483, 0.6007], ["O", 0.2004, 0.3829, 0.6132], ["O", 0.6669, 0.3942, 0.7399], ["Al", 0.6512, 0.8413, 0.8369], ["O", 0.5614, 0.238, 0.9507], ["O", 0.3814, 0.3828, 0.4406], ["O", 0.0382, 0.0122, 0.4711], ["O", 0.1219, 0.6292, 0.437], ["O", 0.2775, 0.9571, 0.9568], ["O", 0.5988, 0.507, 0.655], ["O", 0.591, 0.6848, 0.8349], ["Pr", 0.2352, 0.4517, 0.8755], ["Pr", 0.9808, 0.1438, 0.9104], ["O", 0.2697, 0.5536, 0.8102], ["Pr", 0.6727, 0.499, 0.8075], ["O", 0.7487, 0.481, 0.9531], ["O", 0.1587, 0.3931, 0.7557], ["O", 0.0174, 0.5837, 0.6365], ["O", 0.0837, 0.6111, 0.8748], ["Al", 0.5076, 0.3822, 0.7338], ["Al", 0.3078, 0.4206, 0.7798], ["O", 0.8565, 0.4924, 0.8455], ["O", 0.5746, 0.1578, 0.8729], ["O", 0.1148, 0.1274, 0.9817], ["Al", 0.221, 0.9904, 0.851], ["Pr", 0.7894, 0.524, 0.5003], ["O", 0.5019, 0.3287, 0.6041], ["O", 0.4615, 0.8558, 0.6332], ["O", 0.9467, 0.3538, 0.5454], ["Al", 0.3502, 0.1346, 0.7033], ["O", 0.896, 0.2746, 0.798], ["Pr", 0.4931, 0.0228, 0.9238], ["O", 0.8009, 0.8485, 0.8187], ["Al", 0.5266, 0.248, 0.6521], ["Al", 0.7706, 0.8731, 0.9218], ["O", 0.206, 0.516, 0.9523], ["Pr", 0.9479, 0.5257, 0.9236], ["Pr", 0.7874, 0.1708, 0.7396], ["O", 0.0744, 0.0543, 0.8528], ["O", 0.9344, 0.6649, 0.5283], ["Pr", 0.0589, 0.0391, 0.6729], ["O", 0.4589, 0.9715, 0.4683], ["O", 0.4379, 0.2848, 0.6971], ["O", 0.762, 0.2961, 0.4737], ["O", 0.7273, 0.7463, 0.6904], ["O", 0.4668, 0.3501, 0.7861], ["O", 0.9698, 0.4487, 0.4628], ["O", 0.0395, 0.3376, 0.8729], ["Pr", 0.6796, 0.9305, 0.661], ["O", 0.4734, 0.8381, 0.5408], ["O", 0.2235, 0.6225, 0.5367], ["Pr", 0.8265, 0.8777, 0.5354], ["O", 0.6661, 0.1946, 0.6705], ["O", 0.8972, 0.9539, 0.9045], ["O", 0.2058, 0.2479, 0.4716], ["O", 0.624, 0.1263, 0.4427], ["O", 0.617, 0.6322, 0.9904], ["O", 0.8834, 0.3134, 0.6911], ["Pr", 0.9976, 0.2278, 0.4864], ["Pr", 0.4351, 0.1533, 0.8182], ["O", 0.4468, 0.0782, 0.7444], ["O", 0.9749, 0.0542, 0.7442], ["Pr", 0.9842, 0.8111, 0.858], ["O", 0.2212, 0.0174, 0.6087], ["O", 0.2679, 0.3004, 0.8223], ["O", 0.3811, 0.6275, 0.8899], ["O", 0.8686, 0.8649, 0.9888], ["O", 0.4639, 0.1136, 0.5448], ["O", 0.6299, 0.8722, 0.8911], ["O", 0.4329, 0.8029, 0.7431], ["O", 0.3829, 0.3785, 0.9809], ["Pr", 0.2999, 0.2229, 0.5837], ["Al", 0.1366, 0.0038, 0.5604], ["O", 0.0089, 0.5649, 0.7153], ["Pr", 0.4217, 0.6442, 0.5136], ["Pr", 0.0216, 0.5464, 0.7882], ["Pr", 0.6016, 0.6204, 0.9102], ["O", 0.5039, 0.6302, 0.5873], ["O", 0.8087, 0.715, 0.9113], ["Pr", 0.6557, 0.2312, 0.5419], ["Pr", 0.787, 0.5295, 0.6957], ["Al", 0.9348, 0.2109, 0.575], ["O", 0.4058, 0.5096, 0.7355], ["Al", 0.0722, 0.6717, 0.6786], ["O", 0.6886, 0.8474, 0.5904], ["O", 0.2519, 0.0006, 0.7965], ["O", 0.8113, 0.6064, 0.7648]]}, "definitions": "The barrier for holes is the channel's valence edge less the insulator's, and that for electrons is the insulator's conduction edge less the channel's. By our own rule, the glass's valence edge passes over one filled level for every 20 anions, which in oxides usually puts it 0.2 to 0.7 eV under the highest, and with nitrogen can put it further. Its conduction edge passes over up to as many empty levels that are spread over fewer than ten atoms.", "run_times": ["r²SCAN and HSE06 on the channel's crystal in our DFT code (8 atoms): 26 s on 16 vCPUs (Intel Xeon).", "melt, quench and vibrations of the glass with PET-MAD, 6 runs (100 atoms): 1,958 to 5,308 s each on 4 vCPUs (AMD EPYC).", "r²SCAN relaxation of the glass in our DFT code, 6 runs (100 atoms): 185 to 759 s each on 16 vCPUs (AMD EPYC, Intel Xeon).", "levels of the glass in our DFT code, once with HSE06 and twice with dielectric-dependent PBE0, 6 runs (100 atoms): 222 to 476 s each on 16 vCPUs (AMD EPYC, Intel Xeon).", "melt and quench of the insulator on the channel with PET-MAD, 10 runs (219 atoms): 736 to 1,455 s each on 16 vCPUs (AMD EPYC, Intel Xeon).", "r²SCAN relaxation of the stack in our DFT code, 10 runs (219 atoms): 156 to 563 s each on 16 vCPUs (AMD EPYC, Intel Xeon)."]}